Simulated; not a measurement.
{"formula": "FeNi12Al3", "space_group": "P4/mmm", "property": "Bader charges", "method": {"name": "r²SCAN, with Bader's analysis of the density", "program": "our DFT code", "known_error": "In our tests on over 100 crystals, our DFT code's and VASP's mean charges of an element differed by 0.01 e in the median, and by about 0.3 e at most, in perchlorates, where our DFT code's match a calculation with all the electrons."}, "notes": ["Sites are numbered by element in the order of the structure's list, and are given only where an element's atoms differ by 0.05 e or more.", "A Bader charge is not an oxidation state: in a salt it's usually smaller, and in an alloy it also counts how the atoms share the space.", "Our own script averages the atoms' charges, and gives any maximum of the density on a bond between two like atoms of a non-metal or metalloid to those atoms.", "Electrons between the atoms, as in an electride, count as an atom's unless the density has a maximum there.", "The remaining notes are on the crystal's structure and ground state.", "r²SCAN can give a metal moments that are too large, or that the real one lacks, and can choose the wrong order."], "values": {"mean_charges_e": {"Fe": 0.53, "Ni": -0.56, "Al": 2.04}, "charges_of_unlike_sites_e": {"Ni1": -0.17, "Ni2": -0.69, "Ni3": -0.69, "Ni4": -0.41, "Ni5": -0.69}, "mean_basin_volumes_Å3": {"Fe": 10.0, "Ni": 12.5, "Al": 5.0}}, "structure": {"cell": {"a": 3.525, "c": 14.084}, "sites": [["Fe", "1a", 0, 0, 0], ["Ni", "1c", 0.5, 0.5, 0], ["Ni", "1d", 0.5, 0.5, 0.5], ["Ni", "2h", 0.5, 0.5, 0.2496], ["Ni", "4i", 0, 0.5, 0.1231], ["Ni", "4i", 0, 0.5, 0.3747], ["Al", "1b", 0, 0, 0.5], ["Al", "2g", 0, 0, 0.2502]], "relaxed_in": "r²SCAN", "starting_structure": "a calculated one from the Alexandria database"}, "ground_state": {"method": "r²SCAN", "program": "our DFT code", "energy_above_hull_meV_per_atom": 0, "magnetic_order": "ferromagnetic"}, "run_times": {"this_property": ["Our DFT code, r²SCAN single point with Bader charges (16 atoms, 1,176 k-points, spin-polarised): 1.8 min on 16 vCPUs (AMD EPYC)."]}}